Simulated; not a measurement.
{"formula": "MnCo2InC", "space_group": "P4/mmm", "property": "relaxed structure and formation energy", "method": {"name": "r²SCAN", "program": "dft", "known_error": "On magnetic metals in our tests, it missed measured formation enthalpies by 0.08 eV per atom and volumes by 2% on average. Its competing phases and elements may have used any of our builds. Put on one zero, their energies agreed within 0.13 meV per atom in nine of ten, but about one magnetic run in fifty ended in another state."}, "notes": ["A learned potential took the relaxation's first steps, and DFT finished it. No distortion of lower symmetry was looked for, except any that an order of spins or orbitals brings, so the crystal may be unstable against one.", "The hull is built from a list of measured and predicted phases of these elements, in the same method. Most of those were relaxed by a learned potential and then loosely by DFT, which in a few left the potential's cell as it was.", "In our tests the cohesive energies of 22 transition metals missed by 0.4 eV per atom on average, and a compound carries its elements' errors in proportion.", "The states at the Fermi level are averaged over about 0.1 eV.", "Our list of phases has no other structure of this formula, so none was compared.", "r²SCAN puts the magnetic metals Cr, Fe and Co too low in energy beside many of their compounds, so one that has been made can seem unstable, most of all where that element is among its competing phases. In our tests, the formation energies of CoSb, Co₂P, Zr₂Co, HfCo₂, FeGe, FeSi and Cr₃Si lay about 0.1 to 0.2 eV per atom above measured ones, but those of Pt's alloys with Cr or Fe (CrPt₃, FePt, FePt₃ and Fe₃Pt) lay about as far below.", "r²SCAN can give a metal moments that are too large, or that the real one lacks, and can choose the wrong order."], "caution": "Some of these results are doubtful; see the notes after them.", "structure": {"cell": {"a": 3.916, "c": 3.938}, "sites": [["Mn", "1a", 0, 0, 0], ["Co", "2e", 0, 0.5, 0.5], ["In", "1c", 0.5, 0.5, 0], ["C", "1b", 0, 0, 0.5]], "relaxed_in": "r²SCAN", "before_relaxation": {"source": "a calculated one from the Alexandria database", "space_group": "P4/mmm", "cell": {"a": 3.89, "c": 3.85}, "sites": [["Mn", "1a", 0, 0, 0], ["Co", "2e", 0, 0.5, 0.5], ["In", "1c", 0.5, 0.5, 0], ["C", "1b", 0, 0, 0.5]]}}, "values": {"formation_energy_eV_per_atom": 0.05, "energy_above_hull_meV_per_atom": 140, "cohesive_energy_eV_per_atom": 4.49, "band_gap_eV": 0.0, "states_at_fermi_level_per_eV_per_atom": 0.38, "unenhanced_sommerfeld_coefficient_mJ_per_K2_per_mol_of_atoms": 0.89, "density_g_per_cm3": 8.24, "volume_Å3_per_atom": 12.08, "magnetic_order": "antiferromagnetic", "kind_of_order_is_decided_in_this_method": true, "net_moment_μB_per_formula_unit": 0.0, "dimensions_of_bonding": 3, "is_polar": false, "nearest_neighbours_Å": {"Co–C": 1.96, "Mn–C": 1.97, "Mn–In": 2.77}, "neighbours": {"Mn": "2 C at 1.97 Å (180° apart), 4 In at 2.77 Å and 8 Co at 2.78 Å", "Co": "2 C at 1.96 Å (180° apart), 4 Co at 2.77 Å, 4 Mn at 2.78 Å and 4 In at 2.78 Å", "In": "4 Mn at 2.77 Å and 8 Co at 2.78 Å [cuboctahedron]", "C": "4 Co at 1.96 Å and 2 Mn at 1.97 Å [CCo₄Mn₂ octahedron]"}, "shortest_distances_of_other_pairs_Å": {"Mn–Mn": 3.92, "In–In": 3.92}, "lowest_mixture_of_other_formulas": [{"formula": "MnCo2", "space_group": "Cmmm", "share_of_atoms": 0.6, "formation_energy_eV_per_atom": -0.151, "structure_is_from": "our own calculations"}, {"formula": "C", "share_of_atoms": 0.2}, {"formula": "In", "share_of_atoms": 0.2}], "energy_above_that_mixture_meV_per_atom": 140}, "notes_on_the_results": {"notes": ["The formation energy is relative to antiferromagnetic δ-Mn (lower in r²SCAN than its usual form), ferromagnetic fcc Co (lower in r²SCAN than its usual form), tetragonal In and graphite.", "In its magnetic order, a distortion strains the crystal by up to 1.9%, which is averaged out in the structure that is given."]}, "run_times": {"relaxation_and_ground_state": ["The learned potential PET-OMat, first guess at the structure, which DFT may not use (5 atoms): 9 s on 4 vCPUs (AMD EPYC).", "r²SCAN single point, 14 runs: from 6 s (5 atoms, 150 k-points, spin-polarised) to 31 s (10 atoms, 360 k-points, spin-polarised, light settings) on 4 vCPUs (AMD EPYC), summing to 3.6 min.", "r²SCAN single point, 3 runs (10 atoms, spin-polarised): from 6 s (7×7×7 k-mesh, light settings) to 24 s (9×9×9 k-mesh) on 16 vCPUs, summing to 38 s.", "r²SCAN relaxation (5 atoms, 640 k-points, spin-polarised, 6 steps): 21 s on 4 vCPUs (AMD EPYC).", "r²SCAN relaxation, 2 runs (spin-polarised): 11 s (5 atoms, 1,458 k-points, 5 steps) and 20 s (10 atoms, 7×7×7 k-mesh, 7 steps) on 16 vCPUs (AMD EPYC).", "r²SCAN single point with band energies (10 atoms, 9×9×9 k-mesh, bands at 476 k-points, spin-polarised): 26 s on 16 vCPUs (Intel Xeon).", "Together these used 42 vCPU-minutes."]}}